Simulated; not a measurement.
{"material": "amorphous La₀.₈Zr₀.₂O₁.₆ on 4H-SiC", "family": "amorphous insulators on GaN and silicon carbide", "design": {"channel": "4H-SiC", "host": "La", "guest": "Zr", "share": 0.2, "nitrogen": 0}, "what": "one periodic stack of partly crystallised La₀.₈Zr₀.₂O₁.₆ and 4H-SiC(0001), with two interfaces", "formula": "La28Zr7C120H24O68Si120", "method": "Quenched from the melt with the learned potential PET-MAD, and partly relaxed in r²SCAN with the channel's inner planes held. The barriers use this stack's line-up, HSE06 edges for the channel, and dielectric-dependent PBE0 edges for the vibrating glass. The channel is two mirrored halves, whose backs are capped with hydrogen and face each other across a gap.", "check_against_measurements": {"summary": "Barriers for holes were compared with 18 photoemission values from three groups, mostly of simple oxides on GaN. A change of insulator within one group's values was 0.63 eV off, against 1.03 eV for predicting no change, but among the metal oxides alone it was hardly better than predicting no change. Barriers for electrons failed the same check (1.6 eV off, no better than no change), and oxynitrides, the interface's own dipole and the other properties are unchecked.", "properties": {"barrier for holes": {"bar": "missed, with an error in a change of 0.63 eV, where 0.5 was allowed and predicting no change gives 1.03", "least_change_taken_as_resolved": "0.65 eV"}}, "failed": {"barrier for electrons": "an error in a change of 1.63 eV, against a bar of 0.50 and 1.60 for predicting no change"}}, "known_limit": "Against 12 measured cases on GaN and SiC, ten of this method's conduction edges were within about 0.8 eV, as often high as low. MgO's was about 3 eV too low, and that of an oxide of Al and Ti 1.5 eV too high. So a change in the barrier for electrons between insulators was no better than predicting none.", "caveats": ["By our own rule, a cell is partly crystallised if its cations' strongest Bragg peak is over half a perfect crystal's. Glassy ones have 0.15 to 0.4 of it, and some lie between.", "The hybrid's gaps of these glasses can miss those of real films by about 2 eV either way. Silica's is 9.9 eV against a measured 8.9 (Afanas'ev and Stesmans, 2000), and MgO's barriers on GaN are 2.3 eV for holes and 0.1 for electrons, against a measured 1.2 and 2.8 (Supardan and colleagues, 2019)."], "caution": "Some of these results are doubtful; see the notes after them.", "quench_ps": 13.8, "partly_crystallised": true, "strongest_bragg_peak_of_the_cations": 0.572, "barriers_ev": {"electrons": 0.063, "holes": 2.275}, "r2scan_gap_at_one_k_point_ev": 0.646, "largest_force_left_ev_angstrom": 0.233, "structure_from_learned_potential": {"lattice_angstrom": [[9.228, 5.328, 0.0], [-9.228, 5.328, 0.0], [0.0, 0.0, 46.197]], "sites_fractional": [["Si", 0.9958, 0.4968, 0.5937], ["Si", 0.1637, 0.8302, 0.595], ["Si", 0.9968, 0.9936, 0.5942], ["Si", 0.1643, 0.3331, 0.5947], ["Si", 0.3323, 0.6664, 0.5926], ["Si", 0.3324, 0.1674, 0.5961], ["Si", 0.4979, 0.5062, 0.5932], ["Si", 0.6666, 0.8332, 0.5891], ["Si", 0.5037, 0.0004, 0.5949], ["Si", 0.6636, 0.3371, 0.5939], ["Si", 0.8292, 0.6646, 0.5916], ["Si", 0.8355, 0.1667, 0.594], ["C", 0.1641, 0.6653, 0.5801], ["C", 0.3337, 0.9997, 0.5817], ["C", 0.1647, 0.1647, 0.5813], ["C", 0.3297, 0.4989, 0.5793], ["C", 0.4987, 0.834, 0.5789], ["C", 0.4961, 0.3351, 0.5805], ["C", 0.6646, 0.6663, 0.5778], ["C", 0.8347, 0.0009, 0.5793], ["C", 0.6675, 0.1686, 0.5808], ["C", 0.8313, 0.4985, 0.5791], ["C", 0.9996, 0.8313, 0.5795], ["C", 0.9993, 0.3325, 0.5796], ["Si", 0.1659, 0.6665, 0.5392], ["Si", 0.3334, 0.0001, 0.5399], ["Si", 0.1666, 0.1664, 0.5398], ["Si", 0.3322, 0.4992, 0.5388], ["Si", 0.4999, 0.8337, 0.5383], ["Si", 0.4988, 0.3333, 0.5394], ["Si", 0.6661, 0.6665, 0.5378], ["Si", 0.8338, 0.0003, 0.5385], ["Si", 0.6668, 0.1672, 0.5395], ["Si", 0.833, 0.4993, 0.5387], ["Si", 0.0006, 0.8333, 0.5389], ["Si", 1.0, 0.3332, 0.539], ["C", 0.1667, 0.5, 0.5252], ["C", 0.3333, 0.8333, 0.5252], ["C", 0.1667, 1.0, 0.5252], ["C", 0.3333, 0.3333, 0.5252], ["C", 0.5, 0.6667, 0.5252], ["C", 0.5, 0.1667, 0.5252], ["C", 0.6667, 0.5, 0.5252], ["C", 0.8333, 0.8333, 0.5252], ["C", 0.6667, 1.0, 0.5252], ["C", 0.8333, 0.3333, 0.5252], ["C", 0.0, 0.6667, 0.5252], ["C", 0.0, 0.1667, 0.5252], ["Si", 0.1667, 0.5, 0.4842], ["Si", 0.3333, 0.8333, 0.4842], ["Si", 0.1667, 1.0, 0.4842], ["Si", 0.3333, 0.3333, 0.4842], ["Si", 0.5, 0.6667, 0.4842], ["Si", 0.5, 0.1667, 0.4842], ["Si", 0.6667, 0.5, 0.4842], ["Si", 0.8333, 0.8333, 0.4842], ["Si", 0.6667, 1.0, 0.4842], ["Si", 0.8333, 0.3333, 0.4842], ["Si", 0.0, 0.6667, 0.4842], ["Si", 0.0, 0.1667, 0.4842], ["C", 0.1667, 0.6667, 0.4706], ["C", 0.3333, 0.0, 0.4706], ["C", 0.1667, 0.1667, 0.4706], ["C", 0.3333, 0.5, 0.4706], ["C", 0.5, 0.8333, 0.4706], ["C", 0.5, 0.3333, 0.4706], ["C", 0.6667, 0.6667, 0.4706], ["C", 0.8333, 0.0, 0.4706], ["C", 0.6667, 0.1667, 0.4706], ["C", 0.8333, 0.5, 0.4706], ["C", 0.0, 0.8333, 0.4706], ["C", 0.0, 0.3333, 0.4706], ["Si", 0.1667, 0.6667, 0.4297], ["Si", 0.3333, 0.0, 0.4297], ["Si", 0.1667, 0.1667, 0.4297], ["Si", 0.3333, 0.5, 0.4297], ["Si", 0.5, 0.8333, 0.4297], ["Si", 0.5, 0.3333, 0.4297], ["Si", 0.6667, 0.6667, 0.4297], ["Si", 0.8333, 0.0, 0.4297], ["Si", 0.6667, 0.1667, 0.4297], ["Si", 0.8333, 0.5, 0.4297], ["Si", 0.0, 0.8333, 0.4297], ["Si", 0.0, 0.3333, 0.4297], ["C", 1.0, 0.5, 0.4162], ["C", 0.1667, 0.8333, 0.4162], ["C", 0.0, 0.0, 0.4162], ["C", 0.1667, 0.3333, 0.4162], ["C", 0.3333, 0.6667, 0.4162], ["C", 0.3333, 0.1667, 0.4162], ["C", 0.5, 0.5, 0.4162], ["C", 0.6667, 0.8333, 0.4162], ["C", 0.5, 1.0, 0.4162], ["C", 0.6667, 0.3333, 0.4162], ["C", 0.8333, 0.6667, 0.4162], ["C", 0.8333, 0.1667, 0.4162], ["Si", 1.0, 0.5, 0.3752], ["Si", 0.1667, 0.8333, 0.3752], ["Si", 0.0, 0.0, 0.3752], ["Si", 0.1667, 0.3333, 0.3752], ["Si", 0.3333, 0.6667, 0.3752], ["Si", 0.3333, 0.1667, 0.3752], ["Si", 0.5, 0.5, 0.3752], ["Si", 0.6667, 0.8333, 0.3752], ["Si", 0.5, 1.0, 0.3752], ["Si", 0.6667, 0.3333, 0.3752], ["Si", 0.8333, 0.6667, 0.3752], ["Si", 0.8333, 0.1667, 0.3752], ["C", 0.1667, 0.6667, 0.3615], ["C", 0.3333, 0.0, 0.3615], ["C", 0.1667, 0.1667, 0.3615], ["C", 0.3333, 0.5, 0.3615], ["C", 0.5, 0.8333, 0.3615], ["C", 0.5, 0.3333, 0.3615], ["C", 0.6667, 0.6667, 0.3615], ["C", 0.8333, 0.0, 0.3615], ["C", 0.6667, 0.1667, 0.3615], ["C", 0.8333, 0.5, 0.3615], ["C", 0.0, 0.8333, 0.3615], ["C", 0.0, 0.3333, 0.3615], ["H", 0.1667, 0.6667, 0.3384], ["H", 0.3333, 0.0, 0.3384], ["H", 0.1667, 0.1667, 0.3384], ["H", 0.3333, 0.5, 0.3384], ["H", 0.5, 0.8333, 0.3384], ["H", 0.5, 0.3333, 0.3384], ["H", 0.6667, 0.6667, 0.3384], ["H", 0.8333, 0.0, 0.3384], ["H", 0.6667, 0.1667, 0.3384], ["H", 0.8333, 0.5, 0.3384], ["H", 0.0, 0.8333, 0.3384], ["H", 0.0, 0.3333, 0.3384], ["Si", 0.0009, 0.5033, 0.9994], ["Si", 0.1677, 0.836, 0.0001], ["Si", 0.9989, 0.9991, 0.9988], ["Si", 0.1746, 0.3461, 0.9999], ["Si", 0.3319, 0.6748, 0.0007], ["Si", 0.3302, 0.167, 0.9985], ["Si", 0.5035, 0.5018, 0.9995], ["Si", 0.6648, 0.8355, 0.9981], ["Si", 0.4976, 0.0023, 0.9999], ["Si", 0.6692, 0.3309, 0.9993], ["Si", 0.8358, 0.6673, 0.9986], ["Si", 0.844, 0.1706, 0.9995], ["C", 0.1641, 0.6691, 0.0142], ["C", 0.3324, 0.0027, 0.0135], ["C", 0.1656, 0.1705, 0.0122], ["C", 0.34, 0.5084, 0.0137], ["C", 0.5015, 0.838, 0.0133], ["C", 0.5004, 0.3323, 0.0123], ["C", 0.6696, 0.6699, 0.0122], ["C", 0.8336, 0.9995, 0.0128], ["C", 0.6706, 0.1659, 0.0126], ["C", 0.8329, 0.5003, 0.0129], ["C", 0.0004, 0.8343, 0.0129], ["C", 0.0046, 0.3393, 0.0134], ["Si", 0.1659, 0.6669, 0.0547], ["Si", 0.3331, 0.0005, 0.0544], ["Si", 0.1664, 0.1672, 0.0538], ["Si", 0.3347, 0.5015, 0.0545], ["Si", 0.5007, 0.8343, 0.0543], ["Si", 0.4999, 0.3329, 0.0539], ["Si", 0.6673, 0.6674, 0.0538], ["Si", 0.8331, 0.9996, 0.054], ["Si", 0.6675, 0.1663, 0.0541], ["Si", 0.8332, 0.5002, 0.0541], ["Si", 0.9998, 0.8333, 0.0542], ["Si", 0.0008, 0.3345, 0.0544], ["C", 0.1667, 0.5, 0.068], ["C", 0.3333, 0.8333, 0.068], ["C", 0.1667, 1.0, 0.068], ["C", 0.3333, 0.3333, 0.068], ["C", 0.5, 0.6667, 0.068], ["C", 0.5, 0.1667, 0.068], ["C", 0.6667, 0.5, 0.068], ["C", 0.8333, 0.8333, 0.068], ["C", 0.6667, 1.0, 0.068], ["C", 0.8333, 0.3333, 0.068], ["C", 0.0, 0.6667, 0.068], ["C", 0.0, 0.1667, 0.068], ["Si", 0.1667, 0.5, 0.109], ["Si", 0.3333, 0.8333, 0.109], ["Si", 0.1667, 1.0, 0.109], ["Si", 0.3333, 0.3333, 0.109], ["Si", 0.5, 0.6667, 0.109], ["Si", 0.5, 0.1667, 0.109], ["Si", 0.6667, 0.5, 0.109], ["Si", 0.8333, 0.8333, 0.109], ["Si", 0.6667, 1.0, 0.109], ["Si", 0.8333, 0.3333, 0.109], ["Si", 0.0, 0.6667, 0.109], ["Si", 0.0, 0.1667, 0.109], ["C", 0.1667, 0.6667, 0.1227], ["C", 0.3333, 0.0, 0.1227], ["C", 0.1667, 0.1667, 0.1227], ["C", 0.3333, 0.5, 0.1227], ["C", 0.5, 0.8333, 0.1227], ["C", 0.5, 0.3333, 0.1227], ["C", 0.6667, 0.6667, 0.1227], ["C", 0.8333, 0.0, 0.1227], ["C", 0.6667, 0.1667, 0.1227], ["C", 0.8333, 0.5, 0.1227], ["C", 0.0, 0.8333, 0.1227], ["C", 0.0, 0.3333, 0.1227], ["Si", 0.1667, 0.6667, 0.1635], ["Si", 0.3333, 0.0, 0.1635], ["Si", 0.1667, 0.1667, 0.1635], ["Si", 0.3333, 0.5, 0.1635], ["Si", 0.5, 0.8333, 0.1635], ["Si", 0.5, 0.3333, 0.1635], ["Si", 0.6667, 0.6667, 0.1635], ["Si", 0.8333, 0.0, 0.1635], ["Si", 0.6667, 0.1667, 0.1635], ["Si", 0.8333, 0.5, 0.1635], ["Si", 0.0, 0.8333, 0.1635], ["Si", 0.0, 0.3333, 0.1635], ["C", 1.0, 0.5, 0.177], ["C", 0.1667, 0.8333, 0.177], ["C", 0.0, 0.0, 0.177], ["C", 0.1667, 0.3333, 0.177], ["C", 0.3333, 0.6667, 0.177], ["C", 0.3333, 0.1667, 0.177], ["C", 0.5, 0.5, 0.177], ["C", 0.6667, 0.8333, 0.177], ["C", 0.5, 1.0, 0.177], ["C", 0.6667, 0.3333, 0.177], ["C", 0.8333, 0.6667, 0.177], ["C", 0.8333, 0.1667, 0.177], ["Si", 1.0, 0.5, 0.218], ["Si", 0.1667, 0.8333, 0.218], ["Si", 0.0, 0.0, 0.218], ["Si", 0.1667, 0.3333, 0.218], ["Si", 0.3333, 0.6667, 0.218], ["Si", 0.3333, 0.1667, 0.218], ["Si", 0.5, 0.5, 0.218], ["Si", 0.6667, 0.8333, 0.218], ["Si", 0.5, 1.0, 0.218], ["Si", 0.6667, 0.3333, 0.218], ["Si", 0.8333, 0.6667, 0.218], ["Si", 0.8333, 0.1667, 0.218], ["C", 0.1667, 0.6667, 0.2317], ["C", 0.3333, 0.0, 0.2317], ["C", 0.1667, 0.1667, 0.2317], ["C", 0.3333, 0.5, 0.2317], ["C", 0.5, 0.8333, 0.2317], ["C", 0.5, 0.3333, 0.2317], ["C", 0.6667, 0.6667, 0.2317], ["C", 0.8333, 0.0, 0.2317], ["C", 0.6667, 0.1667, 0.2317], ["C", 0.8333, 0.5, 0.2317], ["C", 0.0, 0.8333, 0.2317], ["C", 0.0, 0.3333, 0.2317], ["H", 0.1667, 0.6667, 0.2548], ["H", 0.3333, 0.0, 0.2548], ["H", 0.1667, 0.1667, 0.2548], ["H", 0.3333, 0.5, 0.2548], ["H", 0.5, 0.8333, 0.2548], ["H", 0.5, 0.3333, 0.2548], ["H", 0.6667, 0.6667, 0.2548], ["H", 0.8333, 0.0, 0.2548], ["H", 0.6667, 0.1667, 0.2548], ["H", 0.8333, 0.5, 0.2548], ["H", 0.0, 0.8333, 0.2548], ["H", 0.0, 0.3333, 0.2548], ["O", 0.9727, 0.5086, 0.7908], ["O", 0.7611, 0.9787, 0.6832], ["La", 0.9913, 0.2897, 0.8023], ["La", 0.939, 0.7344, 0.6645], ["O", 0.0167, 0.3217, 0.8555], ["La", 0.1228, 0.9619, 0.8604], ["O", 0.1948, 0.3746, 0.9648], ["O", 0.843, 0.8667, 0.8606], ["O", 0.0763, 0.7203, 0.8385], ["O", 0.3763, 0.7699, 0.6828], ["O", 0.7537, 0.3296, 0.746], ["Zr", 0.1111, 0.9443, 0.7345], ["O", 0.0962, 0.7394, 0.7452], ["O", 0.8451, 0.1618, 0.6292], ["La", 0.5888, 0.7962, 0.656], ["O", 0.0104, 0.0863, 0.8251], ["O", 0.3428, 0.6741, 0.6275], ["O", 0.3368, 0.1701, 0.6319], ["O", 0.1613, 0.3369, 0.6301], ["O", 0.8711, 0.1777, 0.9643], ["Zr", 0.3055, 0.383, 0.7317], ["La", 0.3894, 0.5879, 0.9347], ["O", 0.8988, 0.9099, 0.7411], ["La", 0.9164, 0.4879, 0.8706], ["La", 0.5319, 0.1862, 0.865], ["O", 0.076, 0.9593, 0.6915], ["O", 0.4387, 0.1942, 0.9099], ["O", 0.6048, 0.6388, 0.9055], ["La", 0.3492, 0.786, 0.7322], ["O", 0.4504, 0.9438, 0.9051], ["La", 0.6299, 0.6443, 0.8568], ["O", 0.6921, 0.4564, 0.8456], ["O", 0.5515, 0.2028, 0.6838], ["O", 0.3061, 0.7587, 0.7884], ["O", 0.8106, 0.659, 0.6259], ["La", 0.3901, 0.58, 0.7951], ["La", 0.7059, 0.4292, 0.7941], ["O", 0.9764, 0.5546, 0.6865], ["O", 0.3609, 0.9667, 0.844], ["O", 0.6586, 0.3467, 0.6289], ["La", 0.8616, 0.888, 0.7947], ["O", 0.2667, 0.3947, 0.9034], ["La", 0.2951, 0.188, 0.7989], ["La", 0.1787, 0.535, 0.6618], ["O", 0.4822, 0.0069, 0.9642], ["O", 0.5037, 0.4044, 0.7175], ["La", 0.982, 0.4742, 0.7331], ["O", 0.8451, 0.6665, 0.9625], ["La", 0.3122, 0.7699, 0.8714], ["Zr", 0.1055, 0.7287, 0.794], ["Zr", 0.2255, 0.3444, 0.8617], ["O", 0.7364, 0.304, 0.8973], ["La", 0.4975, 0.391, 0.6644], ["La", 0.6688, 0.643, 0.7321], ["La", 0.8128, 0.8249, 0.9286], ["O", 0.4682, 0.417, 0.7775], ["La", 0.0271, 0.1371, 0.6654], ["O", 0.2395, 0.1666, 0.7444], ["La", 0.6277, 0.4319, 0.9283], ["O", 0.1467, 0.399, 0.7552], ["O", 0.1145, 0.9264, 0.786], ["O", 0.5092, 0.5006, 0.9637], ["O", 0.3102, 0.9743, 0.7176], ["O", 0.9916, 0.9891, 0.9631], ["O", 0.5129, 0.1761, 0.7922], ["O", 0.0027, 0.5159, 0.9637], ["O", 0.5165, 0.9924, 0.6301], ["O", 0.8703, 0.619, 0.9073], ["La", 0.0872, 0.1959, 0.9331], ["O", 0.8111, 0.076, 0.781], ["O", 0.4371, 0.6116, 0.7398], ["O", 0.6112, 0.7739, 0.8105], ["O", 0.8283, 0.0466, 0.9062], ["O", 0.3768, 0.581, 0.8532], ["O", 0.3216, 0.6916, 0.9662], ["O", 0.7988, 0.6534, 0.7763], ["O", 0.6815, 0.6542, 0.6826], ["O", 0.169, 0.84, 0.9637], ["O", 0.9829, 0.9765, 0.6292], ["O", 0.675, 0.3197, 0.9638], ["La", 0.507, 0.1933, 0.7348], ["La", 0.7843, 0.2875, 0.6619], ["O", 0.0842, 0.1364, 0.8819], ["O", 0.1565, 0.824, 0.6306], ["O", 0.5029, 0.5345, 0.6279], ["La", 0.3478, 0.9835, 0.6638], ["La", 0.7989, 0.0718, 0.7292], ["La", 0.5654, 0.9886, 0.8009], ["O", 0.1263, 0.6098, 0.9026], ["O", 0.9885, 0.4876, 0.6289], ["O", 0.5583, 0.9847, 0.7461], ["O", 0.722, 0.1057, 0.8421], ["La", 0.6868, 0.1199, 0.9329], ["O", 0.2269, 0.3622, 0.8143], ["O", 0.3291, 0.2276, 0.8501], ["O", 0.1552, 0.891, 0.9075], ["Zr", 0.038, 0.6696, 0.9354], ["Zr", 0.8792, 0.0795, 0.8633], ["Zr", 0.333, 0.0107, 0.9341], ["O", 0.3157, 0.1538, 0.9628], ["O", 0.259, 0.3749, 0.69], ["O", 0.6576, 0.8342, 0.9622], ["O", 0.9449, 0.2759, 0.6981]]}, "structure_after_r2scan": {"lattice_angstrom": [[9.228, 5.328, 0.0], [-9.228, 5.328, 0.0], [0.0, 0.0, 46.197]], "sites_fractional": [["Si", 0.9959, 0.4978, 0.5951], ["Si", 0.163, 0.8288, 0.5943], ["Si", 0.9977, 0.992, 0.5936], ["Si", 0.164, 0.3311, 0.5947], ["Si", 0.33, 0.6639, 0.5935], ["Si", 0.331, 0.1642, 0.5965], ["Si", 0.4954, 0.5033, 0.5938], ["Si", 0.6672, 0.833, 0.5831], ["Si", 0.5052, 0.0014, 0.5954], ["Si", 0.6648, 0.3375, 0.595], ["Si", 0.8294, 0.6653, 0.5915], ["Si", 0.8373, 0.166, 0.593], ["C", 0.164, 0.6642, 0.5803], ["C", 0.3344, 0.9985, 0.582], ["C", 0.1647, 0.1634, 0.5812], ["C", 0.3292, 0.498, 0.5796], ["C", 0.4988, 0.8332, 0.5798], ["C", 0.4965, 0.3338, 0.5813], ["C", 0.6629, 0.6645, 0.5777], ["C", 0.8349, 0.9994, 0.5785], ["C", 0.6683, 0.1688, 0.5811], ["C", 0.8314, 0.4989, 0.5798], ["C", 0.9993, 0.8302, 0.579], ["C", 0.9999, 0.3336, 0.58], ["Si", 0.1653, 0.6653, 0.5393], ["Si", 0.3337, 0.0004, 0.54], ["Si", 0.167, 0.1661, 0.5397], ["Si", 0.3315, 0.4986, 0.5391], ["Si", 0.4988, 0.8333, 0.5378], ["Si", 0.4985, 0.3329, 0.5398], ["Si", 0.6658, 0.6653, 0.5371], ["Si", 0.8347, 0.0008, 0.5374], ["Si", 0.6669, 0.168, 0.5396], ["Si", 0.8336, 0.4993, 0.5391], ["Si", 0.001, 0.8329, 0.5387], ["Si", 0.0002, 0.3343, 0.5393], ["C", 0.1667, 0.5, 0.5252], ["C", 0.3333, 0.8333, 0.5252], ["C", 0.1667, 1.0, 0.5252], ["C", 0.3333, 0.3333, 0.5252], ["C", 0.5, 0.6667, 0.5252], ["C", 0.5, 0.1667, 0.5252], ["C", 0.6667, 0.5, 0.5252], ["C", 0.8333, 0.8333, 0.5252], ["C", 0.6667, 1.0, 0.5252], ["C", 0.8333, 0.3333, 0.5252], ["C", 0.0, 0.6667, 0.5252], ["C", 0.0, 0.1667, 0.5252], ["Si", 0.1667, 0.5, 0.4842], ["Si", 0.3333, 0.8333, 0.4842], ["Si", 0.1667, 1.0, 0.4842], ["Si", 0.3333, 0.3333, 0.4842], ["Si", 0.5, 0.6667, 0.4842], ["Si", 0.5, 0.1667, 0.4842], ["Si", 0.6667, 0.5, 0.4842], ["Si", 0.8333, 0.8333, 0.4842], ["Si", 0.6667, 1.0, 0.4842], ["Si", 0.8333, 0.3333, 0.4842], ["Si", 0.0, 0.6667, 0.4842], ["Si", 0.0, 0.1667, 0.4842], ["C", 0.1667, 0.6667, 0.4706], ["C", 0.3333, 0.0, 0.4706], ["C", 0.1667, 0.1667, 0.4706], ["C", 0.3333, 0.5, 0.4706], ["C", 0.5, 0.8333, 0.4706], ["C", 0.5, 0.3333, 0.4706], ["C", 0.6667, 0.6667, 0.4706], ["C", 0.8333, 0.0, 0.4706], ["C", 0.6667, 0.1667, 0.4706], ["C", 0.8333, 0.5, 0.4706], ["C", 0.0, 0.8333, 0.4706], ["C", 0.0, 0.3333, 0.4706], ["Si", 0.1667, 0.6667, 0.4297], ["Si", 0.3333, 0.0, 0.4297], ["Si", 0.1667, 0.1667, 0.4297], ["Si", 0.3333, 0.5, 0.4297], ["Si", 0.5, 0.8333, 0.4297], ["Si", 0.5, 0.3333, 0.4297], ["Si", 0.6667, 0.6667, 0.4297], ["Si", 0.8333, 0.0, 0.4297], ["Si", 0.6667, 0.1667, 0.4297], ["Si", 0.8333, 0.5, 0.4297], ["Si", 0.0, 0.8333, 0.4297], ["Si", 0.0, 0.3333, 0.4297], ["C", 1.0, 0.5, 0.4162], ["C", 0.1667, 0.8333, 0.4162], ["C", 0.0, 0.0, 0.4162], ["C", 0.1667, 0.3333, 0.4162], ["C", 0.3333, 0.6667, 0.4162], ["C", 0.3333, 0.1667, 0.4162], ["C", 0.5, 0.5, 0.4162], ["C", 0.6667, 0.8333, 0.4162], ["C", 0.5, 1.0, 0.4162], ["C", 0.6667, 0.3333, 0.4162], ["C", 0.8333, 0.6667, 0.4162], ["C", 0.8333, 0.1667, 0.4162], ["Si", 1.0, 0.5, 0.3752], ["Si", 0.1667, 0.8333, 0.3752], ["Si", 0.0, 0.0, 0.3752], ["Si", 0.1667, 0.3333, 0.3752], ["Si", 0.3333, 0.6667, 0.3752], ["Si", 0.3333, 0.1667, 0.3752], ["Si", 0.5, 0.5, 0.3752], ["Si", 0.6667, 0.8333, 0.3752], ["Si", 0.5, 1.0, 0.3752], ["Si", 0.6667, 0.3333, 0.3752], ["Si", 0.8333, 0.6667, 0.3752], ["Si", 0.8333, 0.1667, 0.3752], ["C", 0.1667, 0.6667, 0.3615], ["C", 0.3333, 0.0, 0.3615], ["C", 0.1667, 0.1667, 0.3615], ["C", 0.3333, 0.5, 0.3615], ["C", 0.5, 0.8333, 0.3615], ["C", 0.5, 0.3333, 0.3615], ["C", 0.6667, 0.6667, 0.3615], ["C", 0.8333, 0.0, 0.3615], ["C", 0.6667, 0.1667, 0.3615], ["C", 0.8333, 0.5, 0.3615], ["C", 0.0, 0.8333, 0.3615], ["C", 0.0, 0.3333, 0.3615], ["H", 0.1667, 0.6667, 0.3384], ["H", 0.3333, 0.0, 0.3384], ["H", 0.1667, 0.1667, 0.3384], ["H", 0.3333, 0.5, 0.3384], ["H", 0.5, 0.8333, 0.3384], ["H", 0.5, 0.3333, 0.3384], ["H", 0.6667, 0.6667, 0.3384], ["H", 0.8333, 0.0, 0.3384], ["H", 0.6667, 0.1667, 0.3384], ["H", 0.8333, 0.5, 0.3384], ["H", 0.0, 0.8333, 0.3384], ["H", 0.0, 0.3333, 0.3384], ["Si", 0.0007, 0.5017, 0.0], ["Si", 0.1673, 0.8333, 0.0008], ["Si", 0.9977, 0.9962, 0.9997], ["Si", 0.1729, 0.3426, 0.0002], ["Si", 0.332, 0.6722, 0.001], ["Si", 0.329, 0.1643, 0.9988], ["Si", 0.5031, 0.5, 0.9997], ["Si", 0.665, 0.8347, 0.9988], ["Si", 0.4965, 1.0, 0.0005], ["Si", 0.6685, 0.3291, 0.9998], ["Si", 0.8357, 0.6656, 0.9992], ["Si", 0.8439, 0.169, 0.9999], ["C", 0.1647, 0.6672, 0.0146], ["C", 0.3319, 0.001, 0.0139], ["C", 0.165, 0.1682, 0.0125], ["C", 0.339, 0.5057, 0.0137], ["C", 0.501, 0.8361, 0.0137], ["C", 0.4997, 0.3305, 0.0124], ["C", 0.6691, 0.6683, 0.0124], ["C", 0.8334, 0.9983, 0.0134], ["C", 0.6701, 0.1642, 0.0129], ["C", 0.8323, 0.4985, 0.0133], ["C", 0.0004, 0.8323, 0.0135], ["C", 0.0042, 0.3377, 0.0137], ["Si", 0.1659, 0.6666, 0.0548], ["Si", 0.3329, 0.0002, 0.0546], ["Si", 0.1662, 0.1668, 0.0539], ["Si", 0.3345, 0.5011, 0.0544], ["Si", 0.5006, 0.834, 0.0544], ["Si", 0.4997, 0.3325, 0.0539], ["Si", 0.6673, 0.6672, 0.0539], ["Si", 0.8329, 0.9993, 0.0542], ["Si", 0.6674, 0.1658, 0.0541], ["Si", 0.833, 0.4998, 0.0542], ["Si", 0.9997, 0.8329, 0.0544], ["Si", 0.0007, 0.3342, 0.0544], ["C", 0.1667, 0.5, 0.068], ["C", 0.3333, 0.8333, 0.068], ["C", 0.1667, 1.0, 0.068], ["C", 0.3333, 0.3333, 0.068], ["C", 0.5, 0.6667, 0.068], ["C", 0.5, 0.1667, 0.068], ["C", 0.6667, 0.5, 0.068], ["C", 0.8333, 0.8333, 0.068], ["C", 0.6667, 1.0, 0.068], ["C", 0.8333, 0.3333, 0.068], ["C", 0.0, 0.6667, 0.068], ["C", 0.0, 0.1667, 0.068], ["Si", 0.1667, 0.5, 0.109], ["Si", 0.3333, 0.8333, 0.109], ["Si", 0.1667, 1.0, 0.109], ["Si", 0.3333, 0.3333, 0.109], ["Si", 0.5, 0.6667, 0.109], ["Si", 0.5, 0.1667, 0.109], ["Si", 0.6667, 0.5, 0.109], ["Si", 0.8333, 0.8333, 0.109], ["Si", 0.6667, 1.0, 0.109], ["Si", 0.8333, 0.3333, 0.109], ["Si", 0.0, 0.6667, 0.109], ["Si", 0.0, 0.1667, 0.109], ["C", 0.1667, 0.6667, 0.1227], ["C", 0.3333, 0.0, 0.1227], ["C", 0.1667, 0.1667, 0.1227], ["C", 0.3333, 0.5, 0.1227], ["C", 0.5, 0.8333, 0.1227], ["C", 0.5, 0.3333, 0.1227], ["C", 0.6667, 0.6667, 0.1227], ["C", 0.8333, 0.0, 0.1227], ["C", 0.6667, 0.1667, 0.1227], ["C", 0.8333, 0.5, 0.1227], ["C", 0.0, 0.8333, 0.1227], ["C", 0.0, 0.3333, 0.1227], ["Si", 0.1667, 0.6667, 0.1635], ["Si", 0.3333, 0.0, 0.1635], ["Si", 0.1667, 0.1667, 0.1635], ["Si", 0.3333, 0.5, 0.1635], ["Si", 0.5, 0.8333, 0.1635], ["Si", 0.5, 0.3333, 0.1635], ["Si", 0.6667, 0.6667, 0.1635], ["Si", 0.8333, 0.0, 0.1635], ["Si", 0.6667, 0.1667, 0.1635], ["Si", 0.8333, 0.5, 0.1635], ["Si", 0.0, 0.8333, 0.1635], ["Si", 0.0, 0.3333, 0.1635], ["C", 1.0, 0.5, 0.177], ["C", 0.1667, 0.8333, 0.177], ["C", 0.0, 0.0, 0.177], ["C", 0.1667, 0.3333, 0.177], ["C", 0.3333, 0.6667, 0.177], ["C", 0.3333, 0.1667, 0.177], ["C", 0.5, 0.5, 0.177], ["C", 0.6667, 0.8333, 0.177], ["C", 0.5, 1.0, 0.177], ["C", 0.6667, 0.3333, 0.177], ["C", 0.8333, 0.6667, 0.177], ["C", 0.8333, 0.1667, 0.177], ["Si", 1.0, 0.5, 0.218], ["Si", 0.1667, 0.8333, 0.218], ["Si", 0.0, 0.0, 0.218], ["Si", 0.1667, 0.3333, 0.218], ["Si", 0.3333, 0.6667, 0.218], ["Si", 0.3333, 0.1667, 0.218], ["Si", 0.5, 0.5, 0.218], ["Si", 0.6667, 0.8333, 0.218], ["Si", 0.5, 1.0, 0.218], ["Si", 0.6667, 0.3333, 0.218], ["Si", 0.8333, 0.6667, 0.218], ["Si", 0.8333, 0.1667, 0.218], ["C", 0.1667, 0.6667, 0.2317], ["C", 0.3333, 0.0, 0.2317], ["C", 0.1667, 0.1667, 0.2317], ["C", 0.3333, 0.5, 0.2317], ["C", 0.5, 0.8333, 0.2317], ["C", 0.5, 0.3333, 0.2317], ["C", 0.6667, 0.6667, 0.2317], ["C", 0.8333, 0.0, 0.2317], ["C", 0.6667, 0.1667, 0.2317], ["C", 0.8333, 0.5, 0.2317], ["C", 0.0, 0.8333, 0.2317], ["C", 0.0, 0.3333, 0.2317], ["H", 0.1667, 0.6667, 0.2548], ["H", 0.3333, 0.0, 0.2548], ["H", 0.1667, 0.1667, 0.2548], ["H", 0.3333, 0.5, 0.2548], ["H", 0.5, 0.8333, 0.2548], ["H", 0.5, 0.3333, 0.2548], ["H", 0.6667, 0.6667, 0.2548], ["H", 0.8333, 0.0, 0.2548], ["H", 0.6667, 0.1667, 0.2548], ["H", 0.8333, 0.5, 0.2548], ["H", 0.0, 0.8333, 0.2548], ["H", 0.0, 0.3333, 0.2548], ["O", 0.9636, 0.5003, 0.7936], ["O", 0.7576, 0.9875, 0.6816], ["La", 0.9828, 0.2762, 0.8037], ["La", 0.9398, 0.7075, 0.6623], ["O", 0.0219, 0.3116, 0.8587], ["La", 0.1077, 0.9346, 0.861], ["O", 0.1921, 0.3663, 0.965], ["O", 0.8496, 0.857, 0.8613], ["O", 0.1001, 0.6911, 0.8442], ["O", 0.4053, 0.7536, 0.6845], ["O", 0.7447, 0.337, 0.7457], ["Zr", 0.0969, 0.9205, 0.7306], ["O", 0.0927, 0.7449, 0.7527], ["O", 0.8509, 0.1502, 0.6276], ["La", 0.5914, 0.7818, 0.6559], ["O", 0.0036, 0.0808, 0.825], ["O", 0.342, 0.6761, 0.6283], ["O", 0.3314, 0.1607, 0.6324], ["O", 0.162, 0.3309, 0.6301], ["O", 0.8711, 0.1745, 0.9647], ["Zr", 0.2868, 0.3549, 0.734], ["La", 0.3794, 0.5758, 0.9347], ["O", 0.8919, 0.8892, 0.7418], ["La", 0.9184, 0.4703, 0.8727], ["La", 0.5279, 0.1679, 0.8661], ["O", 0.0645, 0.9351, 0.6884], ["O", 0.4334, 0.1858, 0.9105], ["O", 0.601, 0.6336, 0.9062], ["La", 0.342, 0.7714, 0.7323], ["O", 0.443, 0.9354, 0.9056], ["La", 0.6374, 0.6323, 0.8583], ["O", 0.6918, 0.4415, 0.8456], ["O", 0.5276, 0.1792, 0.6836], ["O", 0.3114, 0.7361, 0.789], ["O", 0.8014, 0.6638, 0.6254], ["La", 0.4061, 0.5691, 0.7969], ["La", 0.6974, 0.412, 0.7943], ["O", 0.072, 0.6242, 0.6936], ["O", 0.3914, 0.9464, 0.8423], ["O", 0.6612, 0.3435, 0.6304], ["La", 0.8523, 0.8754, 0.7956], ["O", 0.2681, 0.3782, 0.9039], ["La", 0.2754, 0.1644, 0.7999], ["La", 0.1794, 0.5221, 0.6631], ["O", 0.4799, 0.0038, 0.9649], ["O", 0.4871, 0.3846, 0.7167], ["La", 0.9785, 0.4675, 0.734], ["O", 0.8462, 0.6646, 0.9631], ["La", 0.3207, 0.7494, 0.8713], ["Zr", 0.1171, 0.7142, 0.7992], ["Zr", 0.2271, 0.328, 0.8624], ["O", 0.7295, 0.2882, 0.8987], ["La", 0.4857, 0.3718, 0.6641], ["La", 0.6464, 0.6226, 0.7316], ["La", 0.8094, 0.8162, 0.9297], ["O", 0.4248, 0.3772, 0.7739], ["La", 0.0258, 0.1289, 0.6639], ["O", 0.2154, 0.128, 0.7455], ["La", 0.6222, 0.4206, 0.9289], ["O", 0.1015, 0.3436, 0.7528], ["O", 0.0939, 0.8902, 0.8046], ["O", 0.5083, 0.4984, 0.964], ["O", 0.3011, 0.9544, 0.7161], ["O", 0.9891, 0.9832, 0.9641], ["O", 0.5037, 0.1643, 0.7917], ["O", 0.0024, 0.5143, 0.9645], ["O", 0.5233, 0.9954, 0.6309], ["O", 0.8666, 0.6053, 0.9074], ["La", 0.0907, 0.1837, 0.9338], ["O", 0.8072, 0.0642, 0.7804], ["O", 0.4067, 0.5824, 0.7412], ["O", 0.6098, 0.7788, 0.8156], ["O", 0.8238, 0.0349, 0.9061], ["O", 0.385, 0.5578, 0.854], ["O", 0.3237, 0.6872, 0.9665], ["O", 0.7261, 0.627, 0.7799], ["O", 0.6844, 0.6392, 0.6828], ["O", 0.1693, 0.8345, 0.9647], ["O", 0.9796, 0.9715, 0.6283], ["O", 0.673, 0.3155, 0.9644], ["La", 0.495, 0.176, 0.7352], ["La", 0.7405, 0.2186, 0.6605], ["O", 0.0818, 0.1198, 0.8822], ["O", 0.1513, 0.8209, 0.6298], ["O", 0.5002, 0.5306, 0.6286], ["La", 0.3335, 0.9599, 0.6638], ["La", 0.8038, 0.0703, 0.7299], ["La", 0.5615, 0.977, 0.8021], ["O", 0.1323, 0.6031, 0.9051], ["O", 0.9902, 0.4953, 0.6307], ["O", 0.5582, 0.9759, 0.745], ["O", 0.7408, 0.1186, 0.8403], ["La", 0.6843, 0.1074, 0.9341], ["O", 0.2224, 0.354, 0.8149], ["O", 0.3223, 0.2039, 0.8497], ["O", 0.1414, 0.8832, 0.9102], ["Zr", 0.0374, 0.666, 0.936], ["Zr", 0.8816, 0.0739, 0.864], ["Zr", 0.3285, 0.0025, 0.9347], ["O", 0.3117, 0.1479, 0.9632], ["O", 0.2376, 0.3413, 0.6914], ["O", 0.6605, 0.8366, 0.9629], ["O", 0.9278, 0.2895, 0.6957]]}, "definitions": "The barrier for holes is the channel's valence edge less the insulator's, and that for electrons is the insulator's conduction edge less the channel's. By our own rule, the glass's valence edge passes over one filled level for every 20 anions, which in oxides usually puts it 0.2 to 0.7 eV under the highest, and with nitrogen can put it further. Its conduction edge passes over up to as many empty levels that are spread over fewer than ten atoms.", "notes_on_the_results": {"caveats": ["Half or more of this design's stacks partly crystallised, so its mean barriers aren't those of a wholly amorphous insulator."]}, "run_times": ["r²SCAN and HSE06 on the channel's crystal (8 atoms): 8 s on 16 vCPUs (Intel Xeon).", "melt, quench and vibrations of the glass with PET-MAD, 6 runs (91 atoms): 1,679 to 1,784 s each on 4 vCPUs (AMD EPYC).", "r²SCAN relaxation of the glass in the DFT code, 6 runs (91 atoms): 136 to 759 s each on 16 vCPUs (AMD EPYC, Intel Xeon).", "levels of the glass in the DFT code, once with HSE06 and twice with dielectric-dependent PBE0, 6 runs (91 atoms): 269 to 463 s each on 16 vCPUs (AMD EPYC, Intel Xeon).", "melt and quench of the insulator on the channel with PET-MAD, 10 runs (271 atoms): 779 to 1,864 s each on 16 vCPUs (AMD EPYC, Intel Xeon).", "r²SCAN relaxation of the stack in the DFT code, 10 runs (367 atoms): 236 to 747 s each on 16 vCPUs (AMD EPYC, Intel Xeon)."]}